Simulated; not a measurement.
{"formula": "MnNiRhPt", "space_group": "Pmmm", "property": "relaxed structure and formation energy", "method": {"name": "r²SCAN", "program": "dft", "known_error": "On magnetic metals in our tests, it missed measured formation enthalpies by 0.08 eV per atom and volumes by 2% on average. Its competing phases and elements may have used any of our builds. Put on one zero, their energies agreed within 0.13 meV per atom in nine of ten, but about one magnetic run in fifty ended in another state."}, "notes": ["A learned potential took the relaxation's first steps, and DFT finished it. No distortion of lower symmetry was looked for, except any that an order of spins or orbitals brings, so the crystal may be unstable against one.", "The values with spin–orbit coupling rest on a further run, with no atom moved and the spins started along c. All the others leave it out.", "The hull is built from a list of measured and predicted phases of these elements, in the same method. Most of those were relaxed by a learned potential and then loosely by DFT, which in a few left the potential's cell as it was.", "In our tests the cohesive energies of 22 transition metals missed by 0.4 eV per atom on average, and a compound carries its elements' errors in proportion.", "The states at the Fermi level are averaged over about 0.1 eV.", "Our list of phases has no other structure of this formula, so none was compared.", "r²SCAN can give a metal moments that are too large, or that the real one lacks, and can choose the wrong order."], "caution": "Some of these results are doubtful; see the notes after them.", "structure": {"cell": {"a": 3.602, "b": 3.825, "c": 3.895}, "sites": [["Mn", "1a", 0, 0, 0], ["Ni", "1g", 0, 0.5, 0.5], ["Rh", "1f", 0.5, 0.5, 0], ["Pt", "1d", 0.5, 0, 0.5]], "relaxed_in": "r²SCAN", "before_relaxation": {"source": "a calculated one from the Open Quantum Materials Database", "space_group": "Pmmm", "cell": {"a": 3.647, "b": 3.801, "c": 3.854}, "sites": [["Mn", "1a", 0, 0, 0], ["Ni", "1g", 0, 0.5, 0.5], ["Rh", "1f", 0.5, 0.5, 0], ["Pt", "1d", 0.5, 0, 0.5]]}}, "values": {"formation_energy_eV_per_atom": -0.331, "energy_above_hull_meV_per_atom": 50, "cohesive_energy_eV_per_atom": 5.08, "band_gap_eV": 0.0, "states_at_fermi_level_per_eV_per_atom": 0.69, "unenhanced_sommerfeld_coefficient_mJ_per_K2_per_mol_of_atoms": 1.64, "density_g_per_cm3": 12.74, "volume_Å3_per_atom": 13.42, "magnetic_order": "ferrimagnetic", "kind_of_order_is_decided_in_this_method": true, "net_moment_μB_per_formula_unit": 1.3, "formation_energy_with_spin_orbit_eV_per_atom": -0.326, "band_gap_with_spin_orbit_eV": 0.0, "states_at_fermi_level_with_spin_orbit_per_eV_per_atom": 0.75, "dimensions_of_bonding": 3, "is_polar": false, "nearest_neighbours_Å": {"Mn–Rh": 2.63, "Ni–Pt": 2.63}, "neighbours": {"Mn": "4 Rh at 2.63 Å, 4 Pt at 2.65 Å and 4 Ni at 2.73 Å [cuboctahedron]", "Ni": "4 Pt at 2.63 Å, 4 Rh at 2.65 Å and 4 Mn at 2.73 Å [cuboctahedron]", "Rh": "4 Mn at 2.63 Å, 4 Ni at 2.65 Å and 4 Pt at 2.73 Å [cuboctahedron]", "Pt": "4 Ni at 2.63 Å, 4 Mn at 2.65 Å and 4 Rh at 2.73 Å [cuboctahedron]"}, "shortest_distances_of_other_pairs_Å": {"Mn–Mn": 3.6, "Ni–Ni": 3.6, "Rh–Rh": 3.6, "Pt–Pt": 3.6}, "lowest_mixture_of_other_formulas": [{"formula": "MnPt", "space_group": "P4/mmm", "share_of_atoms": 0.5, "formation_energy_eV_per_atom": -0.76, "structure_is_from": "the Materials Project"}, {"formula": "Ni4Rh", "space_group": "I4/m", "share_of_atoms": 0.312, "formation_energy_eV_per_atom": -0.002, "structure_is_from": "Alexandria"}, {"formula": "Rh", "share_of_atoms": 0.188}], "energy_above_that_mixture_meV_per_atom": 50}, "notes_on_the_results": {"notes": ["The formation energy is relative to antiferromagnetic δ-Mn (lower in r²SCAN than its usual form), ferromagnetic fcc Ni, fcc Rh and fcc Pt.", "In its magnetic order, a distortion shifts atoms by up to 0.01 Å, which is averaged out in the structure that is given."]}, "run_times": {"relaxation_and_ground_state": ["The learned potential PET-OMat, first guess at the structure, which DFT may not use (4 atoms): 13 s on 4 vCPUs (AMD EPYC).", "r²SCAN single point, 15 runs (spin-polarised): from 8 s (4 atoms, 180 k-points) to 45 s (8 atoms, 432 k-points, light settings) on 4 vCPUs, summing to 5.6 min.", "r²SCAN single point (8 atoms, 784 k-points, spin-polarised): 16 s on 16 vCPUs (AMD EPYC).", "r²SCAN relaxation, 5 runs (spin-polarised): from 9 s (4 atoms, 686 k-points, 5 steps) to 25 s (4 atoms, 3,744 k-points, 5 steps) on 16 vCPUs, summing to 90 s.", "r²SCAN single point with band energies (8 atoms, 784 k-points, bands at 350 k-points, spin-polarised): 22 s on 16 vCPUs (AMD EPYC).", "r²SCAN single point with density of states (8 atoms, 160 k-points, 1,280-point k-mesh for the density of states, spin-polarised): 20 s on 16 vCPUs (AMD EPYC).", "r²SCAN+SOC single point with density of states (8 atoms, 160 k-points, 1,280-point k-mesh for the density of states): 41 s on 16 vCPUs (AMD EPYC).", "Together these used 74 vCPU-minutes."]}}